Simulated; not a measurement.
{"formula": "ZnInGaO4", "space_group": "R3m", "property": "point defect", "of": {"defect": "Pt on Zn's site"}, "method": {"name": "HSE06 supercell at one k-point, with the atoms relaxed from where r²SCAN left them after a search in PBEsol, and corrected for its size, with r²SCAN's changes of energy in a larger supercell of 175 atoms", "program": "VASP 6.6.1, with our DFT code for the band gap and the permittivities, and pydefect 0.10.1 for the correction", "known_error": "Twelve levels of V to Ni in five semiconductors, none an oxide or halide, lay 0.2 eV too near the valence band on average and up to 0.75; those tests had no larger supercell, no relaxation in the hybrid and no 4d or 5d guest. This method failed a later check on impurities of many sorts, though it would have passed without the cases in Ge. It missed 11 of 52 measured levels, and we allowed at most a fifth. With each missed one put at a band edge, it was off by 17% of the gap on average, and a guess of mid-gap by 24%. That leaves out 54 more, which it hadn't settled or hadn't been run for. Of the 33 in hosts other than Ge it missed 2, and was off by 9%, against that guess's 24%."}, "notes": ["Charges from +4 to 0 were calculated, in a supercell of 63 atoms whose images lie 9.9 Å apart. There, at one mean-value k-point, away from Γ, VASP relaxed 23 defect structures with PBEsol, and then, with r²SCAN, the best at each charge that the defect held. A relaxation stops, often at its first step in the second functional, once it is predicted to gain under 4 meV more in the first or 8 meV in the second, and that gain is counted. One that runs out of steps may have up to 50 meV left. The size correction (after Kumagai and Oba) uses a static permittivity of 9.4 to 13.0 by axis.", "Each charge's spin was chosen at a k-point that splits degenerate levels, and in PBEsol unless another came close there, so a higher one may be the true one. Only the nearest neighbours are listed, so longer bonds may be left out.", "Spin–orbit coupling is left out, though it is strong in the 5d shell of Pt, so any level or spin that involves that shell is less sure.", "The remaining notes are on the crystal's structure and ground state.", "The gap of an oxide of Zn, Cd, In or tetravalent Sn in r²SCAN is often half the real one."], "caution": "Some of these results are doubtful; see the notes after them.", "structure": {"cell": {"a": 3.311, "c": 25.764}, "sites": [["Zn", "3a", 0, 0, 0], ["In", "3a", 0, 0, 0.2157], ["Ga", "3a", 0, 0, 0.4316], ["O", "3a", 0, 0, 0.0977], ["O", "3a", 0, 0, 0.3553], ["O", "3a", 0, 0, 0.5074], ["O", "3a", 0, 0, 0.9235]], "relaxed_in": "r²SCAN", "starting_structure": "a calculated one from the Materials Project"}, "values": {"host_band_gap_eV": 3.03, "stable_charges": [3, 2, 1, 0], "further_charges_may_be_stable": true, "transition_levels": [{"charges": "+3/+2", "above_valence_band_eV": 0.2, "below_conduction_band_eV": 2.82}, {"charges": "+2/+1", "above_valence_band_eV": 1.18, "below_conduction_band_eV": 1.85}, {"charges": "+1/0", "above_valence_band_eV": 2.13, "below_conduction_band_eV": 0.9}], "capture_of_a_carrier": {"charge_before": 2, "captures": "electron", "zero_phonon_line_eV": 1.85, "relaxation_energy_eV": 1.1, "mean_phonon_energy_meV": 61, "huang_rhys_factor": null, "classical_barrier_to_nonradiative_capture_eV": 0.13, "emission_peak_if_radiative_eV": 0.75, "emission_width_at_300_K_eV": 0.67}}, "ground_state": {"method": "r²SCAN", "program": "our DFT code", "energy_above_hull_meV_per_atom": 22, "magnetic_order": "none"}, "notes_on_the_results": {"notes": ["VASP then relaxed the perfect cell and five of the defect's structures in HSE06, on the same lattice. The perfect cell's atoms moved by up to 0.02 Å, which gained 0.02 eV, and the defect's structures were given the same moves beforehand. The valence-band top is the perfect cell's highest level, moved by r²SCAN's step from its k-point to the true top. The gap of 3.03 eV is HSE06's by our DFT code on r²SCAN's structure, plus the 0.02 eV by which relaxing widened it at the cell's k-point.", "With r²SCAN, VASP also relaxed the states that are stable or nearly so in a larger supercell, of 175 atoms whose images lie 12.8 Å apart, and corrected them likewise. That changed their energies by −0.16 eV at +3, −0.06 eV at +2, 0.00 eV at +1 and +0.03 eV at 0. HSE06 wasn't run in that cell, and its energies at those charges are given the same changes. A still larger cell might move a level by up to as much again, either way.", "Not every state passed its checks in the larger supercell: at a charge of +4, not every run there finished and came to rest. So that cell gives no settled energy at a charge of +4. Any figure for that charge is only rough, and takes its change from the nearest states that passed, as −0.16 eV at +4.", "As the Fermi level rises through the gap, the defect's charge goes from +3 to +2, then +1, then 0. (+3/+2) lies 0.20 eV above the valence-band top and 2.82 eV below the conduction-band bottom. (+2/+1) lies 1.18 eV above the valence-band top and 1.85 eV below the conduction-band bottom. (+1/0) lies 2.13 eV above the valence-band top and 0.90 eV below the conduction-band bottom. No negative state was found to be stable in the gap.", "At a charge of +2, with two unpaired electrons and 55% of the atoms' spin on one Pt, it has 5 O at 1.99 to 2.04 Å, where Zn had 4 O at 1.99 Å. At a charge of +1, with one unpaired electron and 64% of the atoms' spin on one Pt, it has 5 O at 2.03 to 2.20 Å, where Zn had 4 O at 1.99 Å, and lies 0.3 Å off the site. At a charge of +3, with one unpaired electron and 49% of the atoms' spin on one Pt, it has 5 O at 1.90 to 2.03 Å, where Zn had 4 O at 1.99 Å. At a charge of 0, it has 4 O at 2.03 to 2.06 Å, where Zn had 4 O at 1.99 Å (of which 1 O is now 2.68 Å away), and lies 0.5 Å off the site.", "The defect's own relaxation in HSE06 gained 0.21 eV at +4, 0.09 eV at +3, 0.05 eV at +2, 0.04 eV at +1 and 0.05 eV at 0.", "At a charge of +2 the defect can capture an electron from the conduction-band bottom, which frees 1.85 eV. The atoms then move, by 5.0 amu^½ Å in mass-weighted distance, and give 1.10 eV to phonons, so the emission peaks at 0.75 eV. Of that relaxation, 0.33 eV is the correction for the cell's size, mostly for the ions' polarisation beyond it. The motion and its forces are only those within the cell. By the forces that set off that motion, the phonons' mean energy is 61 meV, and so the Huang–Rhys factor is 18. That makes the band 0.61 eV wide at half its height in the cold, and 0.67 eV at 300 K. The two states' parabolas cross 0.13 eV up, which is the classical barrier to capture without light. Any error in HSE06's gap passes into these energies. Stiff modes rule the phonons' mean energy, and far softer ones the atoms' motion, so that Huang–Rhys factor can't be trusted. This isn't the light of a transition within Pt's own d or f shells, which wasn't calculated. In our one test, HSE06 put the emission of C in GaN 0.6 eV too low.", "Where Pt has a partly filled d or f shell, its levels are less sure, since its starting structures and spins come from semilocal functionals, and a hybrid too can misplace such a shell. No run was made at a negative charge, since the search stops where PBEsol shows no level of the defect's own for more electrons, so such a state isn't ruled out. That near the valence-band top, and at so high a charge, (+3/+2) may not lie in the gap at all, given the error of the correction for the cell's size.", "HSE06 often makes so wide a gap too narrow, by a few tenths of an eV or, in the widest, by over 2 eV, so levels may lie further from one edge or both than is given, and one just inside the true gap may be missed."]}, "run_times": {"this_property": ["Our DFT code, r²SCAN single point (7 atoms, 121 k-points): 4 s on 4 vCPUs (AMD EPYC).", "Our DFT code, HSE06 single point with band energies (7 atoms, 121 k-points, bands at 3 k-points): 31 s on 16 vCPUs (AMD EPYC).", "Our DFT code, r²SCAN single point with band energies (7 atoms, 432 k-points, bands at 4 k-points): 5 s on 4 vCPUs (AMD EPYC).", "Our DFT code, r²SCAN DFPT Γ-point phonons, permittivity and Born charges with their ground state (7 atoms, 256 k-points, further k-points of its own for the field's response): 15 s on 16 vCPUs (AMD EPYC).", "pydefect, finite-size charge corrections, 30 runs: 2 s each on 4 vCPUs, summing to 60 s.", "Its runs, timed or not, include those on the perfect crystal, and the semilocal search for the defect's structures."]}}